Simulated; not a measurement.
{"formula": "La3Au3Al", "space_group": "C2/m", "property": "Bader charges", "method": {"name": "r²SCAN, with Bader's analysis of the density", "program": "our DFT code", "known_error": "In our tests on over 100 crystals, our DFT code's and VASP's mean charges of an element differed by 0.01 e in the median, and by about 0.3 e at most, in perchlorates, where our DFT code's match a calculation with all the electrons."}, "notes": ["Sites are numbered by element in the order of the structure's list, and are given only where an element's atoms differ by 0.05 e or more.", "A Bader charge is not an oxidation state: in a salt it's usually smaller, and in an alloy it also counts how the atoms share the space.", "Our own script averages the atoms' charges, and gives any maximum of the density on a bond between two like atoms of a non-metal or metalloid to those atoms.", "Electrons between the atoms, as in an electride, count as an atom's unless the density has a maximum there.", "The values leave out spin–orbit coupling."], "values": {"mean_charges_e": {"La": 1.45, "Au": -1.8, "Al": 1.04}, "charges_of_unlike_sites_e": {"La1": 1.46, "La2": 1.48, "La3": 1.42, "Au1": -2.21, "Au2": -1.49, "Au3": -1.7}, "mean_basin_volumes_Å3": {"La": 24.1, "Au": 32.4, "Al": 13.0}}, "structure": {"cell": {"a": 11.475, "b": 4.341, "c": 15.631, "beta": 110.39}, "sites": [["La", "4i", 0.0198, 0, 0.3851], ["La", "4i", 0.0976, 0, 0.92], ["La", "4i", 0.2411, 0, 0.2328], ["Au", "4i", 0.3601, 0, 0.4545], ["Au", "4i", 0.375, 0, 0.9226], ["Au", "4i", 0.4665, 0, 0.7612], ["Al", "4i", 0.2615, 0, 0.591]], "relaxed_in": "r²SCAN", "starting_structure": "a calculated one from the Alexandria database"}, "ground_state": {"method": "r²SCAN", "program": "our DFT code", "energy_above_hull_meV_per_atom": 49, "magnetic_order": "none"}, "run_times": {"this_property": ["Our DFT code, r²SCAN single point with Bader charges (14 atoms, 288 k-points): 18 s on 16 vCPUs (AMD EPYC)."]}}